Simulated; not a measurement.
{"formula": "Ba2MgSbAs", "space_group": "Cmc2_1", "property": "orbital make-up of the electronic states", "method": {"name": "r²SCAN+rVV10, with Löwdin's projections of the states", "program": "our DFT code", "known_error": "In our tests on 61 crystals, our DFT code and VASP agreed within 0.05 eV on a centre and 1 point on a share nine times in ten, but another choice of orbitals often changes a share by 10 to 60% of itself, and typically moves a centre by 0.1 eV, or by 0.3 for an early metal's d and 0.7 for a metal's p."}, "notes": ["Our DFT code projects the states on free atoms' orbitals, made orthogonal by Löwdin's method, and our own script averages over energy, so counts and shares are approximate.", "A shell's centre is the mean energy of the middle 80% of its filled states, over all its element's atoms, and its marks are the means around their 10% and 90% points. Its count includes its share of the bonds, so a formally empty shell has one too.", "Energies are from the valence-band top, and states are counted down to −17 eV. A shell may have gaps between its marks, so its centre is a mean and needn't be a level. Weight in a distant band can pull a mark far out, and the centre too.", "The shares of the highest filled and the lowest empty state are means over any states that are degenerate with them. Those within 0.3 eV can differ, since a flatter band nearby can outweigh that state.", "The rest of the states lies in shells that aren't named, such as most elements' outer s, or in no orbital, as between the atoms. Most metals' empty p shells aren't projected on, so their neighbours' counts and shares take in part of that weight.", "The empty d shell of Ba is projected on for the shares, and not for the counts.", "The d shell of Ba is wide enough to take in part of the neighbours' states, so its weight in the filled states can be too high.", "These states are calculated without spin–orbit coupling, which would split Ba 5p and Sb 5p.", "The remaining notes are on the crystal's structure and ground state.", "Without spin–orbit coupling, a narrow gap in r²SCAN+rVV10 of a compound of Sb, Te, Hg or Tl can be too wide as well as too narrow.", "With spin–orbit coupling a gap in r²SCAN+rVV10 is usually too narrow, so it needn't be nearer the real one than the gap without."], "values": {"filled_shells": {"Ba 5p": {"electrons_per_atom": 6.0, "centre_eV": -13.23, "lower_mark_eV": -13.6, "upper_mark_eV": -12.6}, "Sb 5s": {"electrons_per_atom": 1.8, "centre_eV": -8.13, "lower_mark_eV": -8.5, "upper_mark_eV": -7.4}, "Sb 5p": {"electrons_per_atom": 4.9, "centre_eV": -1.21, "lower_mark_eV": -2.6, "upper_mark_eV": -0.5}, "As 4s": {"electrons_per_atom": 1.8, "centre_eV": -9.2, "lower_mark_eV": -10.1, "upper_mark_eV": -8.7}, "As 4p": {"electrons_per_atom": 5.0, "centre_eV": -1.17, "lower_mark_eV": -2.6, "upper_mark_eV": -0.5}}, "shares_within_0.3_eV_of_the_valence_band_top_percent": {"As 4p": 52, "Sb 5p": 31, "Ba 5d": 13, "the rest": 4}, "shares_within_0.3_eV_of_the_conduction_band_bottom_percent": {"Ba 5d": 84, "As 4p": 3, "Sb 5p": 3, "the rest": 10}, "shares_of_the_highest_filled_state_percent": {"As 4p": 59, "Sb 5p": 29, "Ba 5d": 8, "the rest": 4}, "shares_of_the_lowest_empty_state_percent": {"Ba 5d": 87, "As 4p": 2, "Sb 5p": 1, "the rest": 9}}, "structure": {"cell": {"a": 4.781, "b": 18.314, "c": 7.948}, "sites": [["Ba", "4a", 0, 0.0312, 0], ["Ba", "4a", 0, 0.1958, 0.2936], ["Mg", "4a", 0, 0.4087, 0.1375], ["Sb", "4a", 0, 0.1695, 0.723], ["As", "4a", 0, 0.4449, 0.7957]], "relaxed_in": "r²SCAN+rVV10", "starting_structure": "a calculated one from the Open Quantum Materials Database"}, "ground_state": {"method": "r²SCAN+rVV10", "program": "our DFT code", "energy_above_hull_meV_per_atom": 30, "magnetic_order": "none"}, "notes_on_the_results": {"notes": ["The highest energy at which Ba 5p holds most of the states is −12.67 eV, and the next band begins 3.05 eV above that."]}, "run_times": {"this_property": ["Our DFT code, r²SCAN+rVV10 single point with density of states, 2 runs (10 atoms, 144 k-points, 1,008-point k-mesh for the density of states): 66 to 79 s each on 16 vCPUs (AMD EPYC).", "Of these, the runs added for the analysis of the shells (methods run: r²SCAN+rVV10) used 21 vCPU-minutes.", "Of these, the runs added for the analysis of the band edges (methods run: r²SCAN+rVV10) used 18 vCPU-minutes.", "A calculation may also rest on runs that weren't added for it."]}}